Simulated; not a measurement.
{"formula": "Rb3As2Br9", "space_group": "P-3m1", "property": "refractive index and optical absorption", "method": {"name": "r²SCAN+rVV10 by independent particles, moved to HSE06's gap, without excitons, local fields, phonons or spin–orbit coupling", "program": "dft", "known_error": "In our tests on 54 crystals with direct gaps over 1.2 eV, it missed the refractive index measured below the gap by 3% on average, while Abbe numbers were about a quarter too high, and absorption near the edge was often only half the measured."}, "notes": ["The onsets share the error of HSE06's gap. In our tests on 150 semiconductors to which it gave 1 to 4 eV, HSE06 missed the measured gap by 0.3 eV on average, and was up to about 1 eV too narrow in ionic ones.", "The remaining notes are on the crystal's structure and ground state.", "The gap of a halide in r²SCAN+rVV10 is typically 25 to 35% too narrow, by our tests."], "structure": {"cell": {"a": 7.51, "c": 9.24}, "sites": [["Rb", "1a", 0, 0, 0], ["Rb", "2d", "1/3", "2/3", 0.3224], ["As", "2d", "1/3", "2/3", 0.8095], ["Br", "3e", 0.5, 0, 0], ["Br", "6i", 0.171, 0.829, 0.6646]], "relaxed_in": "r²SCAN+rVV10", "starting_structure": "a calculated one, made by putting other elements into a structure from the Materials Project or the Crystallography Open Database and relaxing it with the learned potential PET-OMat"}, "values": {"refractive_index_at_long_wavelengths": 2.25, "electronic_permittivity": 5.08, "refractive_index_at_589_nm": 2.52, "refractive_index_at_589_nm_by_polarisation": {"across c": 2.5, "along c": 2.54}, "birefringence_at_long_wavelengths": 0.016, "birefringence_at_589_nm": 0.043, "abbe_number": null, "onset_of_direct_absorption_at_1_per_μm_eV": 2.5, "onset_above_band_gap_eV": 0.05, "onset_of_direct_absorption_at_10_per_μm_eV": 2.83, "direct_absorption_at_589_nm_per_μm": 0, "efficiency_of_an_ideal_solar_cell_0.5_μm_thick_by_direct_absorption_percent": 11.9}, "ground_state": {"method": "r²SCAN+rVV10", "program": "dft", "energy_above_hull_meV_per_atom": 0, "magnetic_order": "none"}, "notes_on_the_results": {"notes": ["Every transition is moved up by 0.44 eV, which makes the least direct gap 2.45 eV, as in HSE06. That is also its band gap.", "The transition across r²SCAN+rVV10's least direct gap, at Γ, is allowed: its Kane energy 2|p|²/m is 2.21 eV, as a mean over polarisations (0.00 across c and 6.6 along c).", "Some polarisation reaches 1 per μm at 2.46 eV, and at 2.77 eV all of them do, a spread of 0.31 eV. By axis, it is first reached at 2.77 eV across c and 2.46 eV along c.", "Up to 9 eV, the mean ε₂, smoothed by 0.1 eV, has peaks of 8.6 at 3.6 eV and 5.5 at 4.8 eV.", "The mean index rises by 0.3486 from 656 to 486 nm, for an Abbe number of 4.4, which doesn't count, since the crystal absorbs at or near those wavelengths.", "Sunlight (AM1.5G) offers 6.9 mA/cm² above the band gap of 2.45 eV, of which a film 500 nm thick on a mirror, with no reflection at its front, absorbs 6.0. With only the radiative loss of a perfect absorber with that gap, a film's efficiency would be 11.9%."]}, "run_times": {"this_property": ["HSE06 single point with band energies (14 atoms, 18 k-points, bands at 4 k-points): 14 s on 16 vCPUs (AMD EPYC).", "r²SCAN+rVV10 single point with independent-particle optics (14 atoms, 36 k-points, 139 bands, k·p interpolation between the k-points): 84 s on 4 vCPUs (Intel Xeon).", "r²SCAN+rVV10 single point with independent-particle optics (14 atoms, 36 k-points, 1 k-point for the optics, 28 empty bands): 39 s on 4 vCPUs (Intel Xeon).", "Together these used 12 vCPU-minutes."]}}